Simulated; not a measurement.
{"material": "amorphous Si₇₄Y₂₁Ta₅ oxide", "family": "silicate, aluminate and oxynitride glasses", "design": {"Al": 0, "Mg": 0, "Sr": 0, "La": 0, "Y": 21, "Sc": 0, "Ta": 5, "Ti": 0, "nitrogen": 0}, "nominal_atomic_percent": {"Si": 25.34, "Y": 7.19, "Ta": 1.71, "O": 65.75}, "method": "A learned potential (a NEP fitted to r²SCAN) cooled 16 melts of about 401 atoms from 3977 K at 7 K/ps in LAMMPS. Anions were kept from pairing in the melts, and any percentage of N in the name is of the anions. The densities and neighbours are the potential's, at 300 K, over the 16 that stayed amorphous. The mean coordination counts the anions around a cation, which lie within 2.1 Å of Si, 2.6 Å of Ta and 3 Å of Y. The neighbours are counted in the same way. The rest are means over small cells, which the potential quenched faster. r²SCAN in the DFT code relaxed the atoms without spin, in a cell whose volume the potential had set, and HSE06 was run on the result. A gap lies between a cell's highest filled and lowest empty levels at Γ, so tail and defect states count. The formation energy is from the elements' crystals and O₂ and N₂ molecules, with no correction. The quench is many orders of magnitude faster than any real melt's, and the glass has no hydrogen or pores, so a deposited film may be denser or lighter. This composition may crystallise or unmix when it is really melted.", "check_against_measurements": {"summary": "This method's density was compared with 56 measurements on bulk silicate, aluminate and oxynitride glasses, of which 23 were new after the potential's last refit. It was 4% low on average and 11% low at worst, in the only glass with Ta, and a change between two glasses was off by 3.7% (root mean square). Only one glass had Ti, and every one with nitrogen also had Mg, Sr, Sc, Y or La. The number density is the same quantity over the known mean mass, so it has the same errors. No deposited film was compared, and nor was any gap, formation energy or coordination number.", "properties": {"density": {"bar": "met", "least_change_taken_as_resolved": "8%"}, "number density": {"bar": "met", "least_change_taken_as_resolved": "8%"}}}, "density_g_per_cm3": {"mean": 3.061, "standard_error": 0.012}, "atoms_per_nm3": {"mean": 67.933, "standard_error": 0.254}, "mean_coordination": {"mean": 4.518, "standard_error": 0.012}, "formation_energy_ev_per_atom": {"mean": -3.075, "standard_error": 0.01}, "r2scan_gap_ev": {"mean": 4.212, "standard_error": 0.167}, "hse06_gap_ev": {"mean": 5.367, "standard_error": 0.167}, "each_glass_density_g_per_cm3": [3.028, 3.031, 2.969, 3.042, 3.101, 3.097, 3.065, 3.043, 3.098, 2.975, 3.06, 3.05, 3.108, 3.076, 3.069, 3.17], "neighbours": {"Si": {"O": {"number": 4.004, "distance_angstrom": 1.628}}, "Ta": {"O": {"number": 5.318, "distance_angstrom": 1.974}}, "Y": {"O": {"number": 6.136, "distance_angstrom": 2.355}}}, "small_cells": {"asked": 6, "relaxed": 6, "with_hse06": 6, "whose_relaxation_ended_early": 0, "with_crystalline_order": 0}, "run_times": ["a learned potential's quench at 7 K/ps in LAMMPS, 4 melts to a run, 4 runs (400 to 403 atoms): 3,571 to 4,142 s each on 4 vCPUs (AMD EPYC).", "a learned potential's quench of 6 small cells in LAMMPS (82 atoms): 215 s on 4 vCPUs (AMD EPYC).", "r²SCAN relaxation, 6 runs (79 to 82 atoms): 60 to 93 s each on 16 vCPUs (Intel Xeon).", "r²SCAN single point, 6 runs (79 to 82 atoms): 8 to 16 s each on 16 vCPUs (Intel Xeon).", "HSE06 single point, 6 runs (79 to 82 atoms): 21 to 43 s each on 16 vCPUs (Intel Xeon)."]}